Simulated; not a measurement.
{"series": "Crystals of Hf with 2 ligands bound by 1 Cl, 2 ligands bound by 2 N", "what_changes": "the ligands, or the crystal's form", "about": "These values are gathered from the members' own records, and the series may have further members that aren't given here. A pair of members is compared in the methods that have both. The methods disagree on it if two put it in opposite orders, each by more than any stated margin, and it's otherwise too close to tell if one is within that margin. Signs are counted likewise. A percentage is null where the mean size is within the margin. Agreement between methods doesn't show that they're right.", "quantities": [{"quantity": "the static energy of sublimation, in kJ/mol", "methods_and_checks": ["Plane-wave PAW DFT in VASP 6.6.1, at 520 eV, without spin–orbit coupling. rev-vdW-DF2 relaxed the crystal, with its cell and in its starting symmetry unless a mode at Γ proved clearly unstable, and the free molecule. r²SCAN-D4, r²SCAN+rVV10 and, in all but the dearest crystals, PBE0-D4 are single points on those structures. The compound is taken to stay this crystal and to evaporate whole: melting, other crystal forms, the loss of a ligand and decomposition weren't calculated, so a value doesn't show that it can be sublimed. In a check against measurements, rev-vdW-DF2 met our marks for enthalpies and temperatures, but missed our mark for changes between like compounds. They're mostly halides, carbonyls, cyclopentadienyls and β-diketonates, with no amide or alkoxide. Some vibrations, single points and gases' shapes were redone after its first scores. On 69 measured crystals the enthalpy's mean error was 13% in rev-vdW-DF2, 13% in r²SCAN-D4, 19% in r²SCAN+rVV10 and 11% in PBE0-D4, with biases of +8%, +3%, +17% and +3%. Part of that is the measurements', as two of one compound differ by 13% on average, in the 39 that have several. In rev-vdW-DF2 the change between 92 like pairs was off by 14 kJ/mol (81% of its mean size), with the right sign in 40 of the 53 changes of 10 kJ/mol or more. On 29, the kelvins at which a measured pressure is reached were off by 8%, 12%, 8% and 12%, in that order of methods, and the pressures by a mean 1.0, 1.6, 1.0 and 1.7 powers of ten. For the 16 metal-organics, hypothetical packings included, log10 of the calculated pressure over the measured one averaged +1.2, +1.9, +0.1 and +2.4, and 9 M(acac)3's entropies of sublimation were 12 to 20% too high, which r²SCAN+rVV10's high enthalpies offset. Hypothetical packings were off by 24% in 25 enthalpies and 15% in 6 temperatures, in rev-vdW-DF2. The worst temperature, ZrBr4's, was off by -44%."], "members": [{"member": "Hf(iPr-amd)2Cl2 (iPr-amd is CC(C)N=C(C)[N-]C(C)C) in P2_1/c, hypothetical, packed as its analogue in COD 4081121", "rev-vdW-DF2": 140.1, "r²SCAN-D4": 120.1, "r²SCAN+rVV10": 144.0, "PBE0-D4": 115.1}, {"member": "Hf(C9H20N3)2Cl2 (C9H20N3 is CCN=C([N-]C(C)(C)C)N(C)C) in P2_1/c, hypothetical, packed as its analogue in COD 4079686", "rev-vdW-DF2": 162.8, "r²SCAN-D4": 143.8, "r²SCAN+rVV10": 170.5, "PBE0-D4": 134.4}, {"member": "Hf(C12H24N3)2Cl2 (C12H24N3 is CC(C)N=C([N-]C(C)C)N1CCCCC1) in P-1, hypothetical, packed as its analogue in COD 2228746", "rev-vdW-DF2": 180.0, "r²SCAN-D4": 155.8, "r²SCAN+rVV10": 186.0, "PBE0-D4": 146.8}], "agreement": {"margin": 2.0, "all methods": {"on_each_member's_sign": {"agree": 3, "disagree": 0}, "on_each_pair's_order": {"agree": 3, "disagree": 0}}, "r²SCAN-D4 against rev-vdW-DF2": {"on_each_member's_sign": {"agree": 3, "disagree": 0}, "on_each_pair's_order": {"agree": 3, "disagree": 0}, "mean_difference": -21.1, "mean_absolute_difference_as_percent_of_the_mean_size": 13.1, "mean_absolute_difference_in_changes_between_members_as_percent_of_their_mean_size": 13.0}, "r²SCAN+rVV10 against rev-vdW-DF2": {"on_each_member's_sign": {"agree": 3, "disagree": 0}, "on_each_pair's_order": {"agree": 3, "disagree": 0}, "mean_difference": 5.87, "mean_absolute_difference_as_percent_of_the_mean_size": 3.6, "mean_absolute_difference_in_changes_between_members_as_percent_of_their_mean_size": 9.5}, "PBE0-D4 against rev-vdW-DF2": {"on_each_member's_sign": {"agree": 3, "disagree": 0}, "on_each_pair's_order": {"agree": 3, "disagree": 0}, "mean_difference": -28.9, "mean_absolute_difference_as_percent_of_the_mean_size": 17.9, "mean_absolute_difference_in_changes_between_members_as_percent_of_their_mean_size": 20.6}}}]}